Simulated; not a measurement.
{"formula": "KNaTiF6", "space_group": "P312", "property": "band gap", "method": {"name": "HSE06, without phonons or spin–orbit coupling, but for the values that name the coupling", "program": "our DFT code", "known_error": "We have no test on such crystals, and in our tests on other compounds of early transition metals HSE06 was usually wider than the measured gap, mostly an edge of absorption, by 0.4 to 1.0 eV."}, "structure": {"cell": {"a": 5.631, "c": 5.375}, "sites": [["K", "1a", 0, 0, 0], ["Na", "1d", "1/3", "2/3", 0.5], ["Ti", "1f", "2/3", "1/3", 0.5], ["F", "6l", 0.3998, 0.0522, 0.6981]], "relaxed_in": "r²SCAN", "starting_structure": "a calculated one from the Alexandria database"}, "values": {"band_gap_eV": 7.32, "gap_type": "indirect, but nearly direct", "valence_top_at": "M", "conduction_bottom_at": "Γ", "least_direct_gap_eV": 7.34, "least_direct_gap_at": "M", "band_gap_with_spin_orbit_eV": 7.32}, "ground_state": {"method": "r²SCAN", "program": "our DFT code", "energy_above_hull_meV_per_atom": 17, "band_gap_eV": 5.63, "magnetic_order": "none"}, "repeats": [{"of": "relaxation and ground state", "report": ["VASP relaxed KNaTiF₆ again in r²SCAN, from our DFT code's structure but with its own starting spins, with VASP's own PAW files and energies of the elements. Our DFT code's values are in brackets.", "It has space group P312, with a = 5.620 Å (5.631 Å), c = 5.370 Å (5.375 Å), and no atom shifted by more than 0.004 Å within the cell.", "Formation energy: −3.502 eV per atom (−3.483).", "Volume: 16.32 Å³ per atom (16.40).", "Gap in HSE06: 7.33 eV (7.32).", "Gap in r²SCAN: 5.64 eV (5.63).", "For the gap, VASP ran HSE06 on a coarse k-mesh. Its gap is corrected by the change in our DFT code's from that mesh to the ground state's, which is under 0.01 eV."], "run_times": {"this_calculation": ["The learned potential PET-OMat, finite-difference Hessian to precondition DFT's relaxation (9 atoms): 11 s on 4 vCPUs (AMD EPYC).", "Our DFT code, HSE06 single point with band energies (9 atoms, 3×3×3 k-mesh, bands at 2 k-points): 14 s on 16 vCPUs (Intel Xeon)."]}}, {"of": "a study of the band edges with spin–orbit coupling", "report": ["VASP calculated the crystal again in r²SCAN with spin–orbit coupling, self-consistently and with no atom moved. VASP's levels were taken at the k-points of our DFT code's edges. The bands without the coupling are our DFT code's, and so is the finding of which levels have opposed spins.", "Band gap with the coupling: 5.62 eV, indirect, from a point near k = (0.42, 0, 0) to Γ. At the valence edge's k-point the direct gap is only 24 meV wider. Here k is in the reciprocal axes of the conventional cell.", "Without the coupling, the conduction edge at Γ has three levels within 77 meV. With it, the second pair of levels there lies 68 meV higher than the first, and the third 96 meV higher. The closest fit to one threefold level has a split-off energy of 37 meV, with the reverse of the coupling's sign in p orbitals. That doesn't count as a value, since unrelated levels can fit so small an energy by chance.", "Without the coupling, the valence edge isn't a threefold level that lies clear of the other bands, so it gets no split-off energy.", "Spins at the valence edge: the band's two branches lie 4.3 meV apart. The edge lies 0.107 Å⁻¹ from M, where time reversal makes them meet, and under 1 meV higher than the band there. Near M they have no splitting that is linear in k, or one with a coefficient under 0.05 eV Å. The fit gives about 0.012, which is too small for this tool to resolve.", "Spins at the conduction edge: the band's two branches lie within 1 meV of each other. Near Γ they have no splitting that is linear in k, or one with a coefficient under 0.05 eV Å."]}], "notes_on_the_results": {"notes": ["Spin–orbit coupling doesn't change the gap in r²SCAN on this structure, and so is taken not to change HSE06's."]}, "run_times": {"this_property": ["Our DFT code, HSE06 single point (9 atoms, 4×4×4 k-mesh): 11 s on 16 vCPUs (Intel Xeon).", "Our DFT code, r²SCAN+SOC single point with band energies (9 atoms, 80 k-points, with a search for the band edges over many further k-points): 10 s on 16 vCPUs (Intel Xeon).", "Together these used 5.6 vCPU-minutes.", "Of these, the runs added for a study of the band edges with spin–orbit coupling (methods run: r²SCAN+SOC) used 2.7 vCPU-minutes.", "A calculation may also rest on runs that weren't added for it."]}}